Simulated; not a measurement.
{"formula": "Sr2MgPd4Si3", "space_group": "P-4m2", "property": "orbital make-up of the electronic states", "method": {"name": "r²SCAN, with Löwdin's projections of the states", "program": "our DFT code", "known_error": "In our tests on 61 crystals, our DFT code and VASP agreed within 0.05 eV on a centre and 1 point on a share nine times in ten, but another choice of orbitals often changes a share by 10 to 60% of itself, and typically moves a centre by 0.1 eV, or by 0.3 for an early metal's d and 0.7 for a metal's p."}, "notes": ["Our DFT code projects the states on free atoms' orbitals, made orthogonal by Löwdin's method, and our own script averages over energy, so counts and shares are approximate.", "A shell's centre is the mean energy of the middle 80% of its filled states, over all its element's atoms, and its marks are the means around their 10% and 90% points. Its count includes its share of the bonds, so a formally empty shell has one too.", "Energies are from the Fermi level, and states are counted down to −12 eV, or −17 for Si 3p. A shell may have gaps between its marks, so its centre is a mean and needn't be a level. Weight in a distant band can pull a mark far out, and the centre too.", "Densities of states are of both spins, and are converged to about 5%, except beside narrow peaks and in dips. Those at the Fermi level are averaged over about 0.1 eV, so beside a steep edge they take in its tail.", "The rest of the states lies in shells that aren't named, such as most elements' outer s, or in no orbital, as between the atoms. Most metals' empty p shells aren't projected on, so their neighbours' counts and shares take in part of that weight.", "The empty d shell of Sr is projected on for the shares, and not for the counts.", "The d shell of Sr is wide enough to take in part of the neighbours' states, so its weight at the Fermi level can be too high."], "structure": {"cell": {"a": 4.341, "c": 10.163}, "sites": [["Sr", "2g", 0, 0.5, 0.255], ["Mg", "1a", 0, 0, 0], ["Pd", "1c", 0.5, 0.5, 0.5], ["Pd", "1d", 0, 0, 0.5], ["Pd", "2g", 0, 0.5, 0.8604], ["Si", "1b", 0.5, 0.5, 0], ["Si", "2g", 0, 0.5, 0.6182]], "relaxed_in": "r²SCAN", "starting_structure": "a calculated one from the Alexandria database"}, "values": {"filled_shells": {"Pd 4d": {"electrons_per_atom": 9.4, "centre_eV": -3.69, "lower_mark_eV": -5.0, "upper_mark_eV": -2.3}, "Si 3p": {"electrons_per_atom": 3.2, "centre_eV": -2.99, "lower_mark_eV": -5.2, "upper_mark_eV": -0.4}}, "states_at_the_fermi_level_per_eV_per_atom": 0.52, "mean_states_per_eV_per_atom_in_ranges_from_the_fermi_level": {"−1.5 to 0 eV": 0.44, "−0.3 to 0 eV": 0.51, "0 to 0.3 eV": 0.49, "0 to 1.5 eV": 0.4}, "shares_at_the_fermi_level_percent": {"Si 3p": 43, "Pd 4d": 22, "Sr 4d": 20, "the rest": 15}, "states_at_the_fermi_level_per_eV_per_atom_of_its_element": {"Sr 4d": 0.53, "Pd 4d": 0.28, "Si 3p": 0.75}}, "ground_state": {"method": "r²SCAN", "program": "our DFT code", "energy_above_hull_meV_per_atom": 33, "magnetic_order": "none"}, "notes_on_the_results": {"notes": ["Within 1.5 eV of the Fermi level the density of states, per eV and atom and averaged over about 0.1 eV, is highest (0.54) at −0.45 eV. Within 1.5 eV of the Fermi level it is lowest (0.29) at −1.30 eV."]}, "run_times": {"this_property": ["Our DFT code, r²SCAN single point with density of states, 2 runs (10 atoms, 256 k-points, 1,575-point k-mesh for the density of states): 28 to 33 s each on 16 vCPUs (AMD EPYC).", "Of these, the runs added for the analysis of the shells (methods run: r²SCAN) used 8.8 vCPU-minutes.", "Of these, the runs added for the analysis of the Fermi level (methods run: r²SCAN) used 7.5 vCPU-minutes.", "A calculation may also rest on runs that weren't added for it."]}}